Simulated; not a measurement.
{"formula": "Sr3Ga3Ge2SbO14", "space_group": "P321", "property": "Seebeck coefficient against doping and temperature", "of": {"carriers": "electrons"}, "method": {"name": "Boltzmann equation at a constant relaxation time, on HSE06's bands with spin–orbit coupling, as our own script fitted them to its levels and r²SCAN's", "program": "The DFT code and BoltzTraP2 26.3.1"}, "notes": ["BoltzTraP2 interpolated the bands from 51 k-points that symmetry leaves distinct, and misses further points near the edges by about 3 meV.", "Each mass is that of one parabolic band with as many electrons and the same conductivity or Seebeck coefficient.", "The values without an axis are for grains of all orientations side by side.", "While one sign of carrier conducts, the coefficient depends on how the relaxation time changes with energy, and not on its length. The second set of values has scattering in proportion to the density of states, which in doped crystals missed measurements by more, nearly always falling short, and sometimes had the wrong sign.", "The highest power factor is sought among the dopings of 10¹⁷ to 10²¹ per cm³ that give the coefficient the carriers' own sign, and leave the Fermi level within 0.5 eV of the gap.", "Doping only moves the Fermi level in the static crystal's bands, which is crude at 10²¹ per cm³. Phonon drag and polarons are left out, and whether the crystal can be so doped or so heated isn't calculated.", "The remaining notes are on the crystal's structure and ground state.", "The gap in r²SCAN is typically 20 to 30% too narrow, by our tests."], "caution": "Some of these results are doubtful; see the notes after them.", "values": {"net_doping_per_cm3": [1e+18, 1e+19, 1e+20, 1e+21], "seebeck_coefficient_microvolt_per_K": {"300 K": [-372, -184, -54, null], "600 K": [-462, -267, -103, null], "900 K": [-516, -320, -142, null]}, "seebeck_coefficient_with_scattering_by_density_of_states_microvolt_per_K": {"300 K": [-322, -143, -32, null], "600 K": [-412, -220, -67, null], "900 K": [-464, -269, -99, null]}, "seebeck_coefficient_by_axis_microvolt_per_K": {"a": {"300 K": [-371, -184, -54, null], "600 K": [-461, -267, -102, null], "900 K": [-515, -319, -142, null]}, "c": {"300 K": [-372, -184, -55, null], "600 K": [-462, -268, -103, null], "900 K": [-516, -320, -142, null]}}, "conductivity_over_relaxation_time_1e18_per_ohm_m_s": {"300 K": [0.071, 0.71, 6.6, null], "600 K": [0.069, 0.69, 6.5, null], "900 K": [0.067, 0.66, 6.4, null]}, "conductivity_over_relaxation_time_by_axis_1e18_per_ohm_m_s": {"a": {"300 K": [0.07, 0.7, 6.5, null], "600 K": [0.068, 0.67, 6.4, null], "900 K": [0.065, 0.65, 6.2, null]}, "c": {"300 K": [0.074, 0.73, 6.9, null], "600 K": [0.071, 0.71, 6.8, null], "900 K": [0.069, 0.69, 6.6, null]}}, "fermi_level_above_the_conduction_band_bottom_eV": {"300 K": [-0.04, 0.03, 0.19, null], "600 K": [-0.15, -0.02, 0.18, null], "900 K": [-0.27, -0.08, 0.16, null]}, "conductivity_mass_in_electron_masses": {"300 K": [0.39, 0.4, 0.43, null], "600 K": [0.41, 0.41, 0.43, null], "900 K": [0.42, 0.42, 0.44, null]}, "seebeck_mass_in_electron_masses": {"300 K": [0.39, 0.39, 0.4, null], "600 K": [0.39, 0.39, 0.4, null], "900 K": [0.4, 0.4, 0.4, null]}, "highest_power_factor_over_relaxation_time_1e10_W_per_m_K2_s": {"300 K": 2.6, "600 K": 7.1, "900 K": 13}, "doping_at_that_power_factor_per_cm3": {"300 K": 2e+19, "600 K": 6e+19, "900 K": 1e+20}, "seebeck_coefficient_at_that_power_factor_microvolt_per_K": {"300 K": -130, "600 K": -135, "900 K": -134}, "gap_of_these_bands_eV": 5.04}, "structure": {"cell": {"a": 8.38, "c": 5.13}, "sites": [["Sr", "3e", 0.4284, 0, 0], ["Ga", "3f", 0.7548, 0, 0.5], ["Ge", "2d", "1/3", "2/3", 0.4715], ["Sb", "1a", 0, 0, 0], ["O", "2d", "1/3", "2/3", 0.8059], ["O", "6g", 0.0897, 0.2187, 0.769], ["O", "6g", 0.16, 0.6974, 0.3239]], "relaxed_in": "r²SCAN", "starting_structure": "a calculated one from the Materials Cloud three-dimensional crystals database, as copied in the data set Massive Atomic Diversity"}, "ground_state": {"method": "r²SCAN", "program": "dft", "energy_above_hull_meV_per_atom": 0, "magnetic_order": "none"}, "notes_on_the_results": {"notes": ["The bands are r²SCAN's, corrected by a fit to HSE06's own levels at 36 k-points. Near the edges the fit misses a point that is left out of it by about 4 meV, on average.", "The bands have a gap of 5.04 eV, against a gap of 3.91 eV in r²SCAN with spin–orbit coupling.", "Within 0.3 eV of their bottom, the conduction bands have minima at Γ (one valley).", "A null Seebeck coefficient at one doping is where the Fermi level would lie over 0.5 eV beyond the gap, which wasn't calculated."], "on_the_method": {"known_error": "In our only tests with gaps over 1 eV in r²SCAN, on three oxides and TiCoSb, whose gaps reach 2.2 eV, it fell short of all 14 measured coefficients, typically by a third."}}, "run_times": {"this_property": ["r²SCAN+SOC single point with band energies, 5 runs (23 atoms, 36 k-points): from 28 s (bands at 6 k-points) to 90 s (bands at 52 k-points) on 16 vCPUs (AMD EPYC), summing to 4.0 min.", "Gaussian-process model of a hybrid's correction to the bands, 3 runs: 1 to 2 s each on 4 vCPUs (AMD EPYC), summing to 4 s.", "HSE06+SOC single point with band energies, 4 runs (23 atoms, 16 k-points, light settings): from 3.0 min (bands at 6 k-points) to 3.8 min (bands at 9 k-points) on 32 vCPUs (AMD EPYC), summing to 14 min.", "BoltzTraP2, band interpolation and Boltzmann transport (23 atoms, 42 bands, 51 irreducible k-points): 9 s on 4 vCPUs (AMD EPYC).", "BoltzTraP2, band interpolation and search for valleys (23 atoms, 42 bands, 51 irreducible k-points): 3 s on 4 vCPUs (AMD EPYC).", "Together these used 8.3 vCPU-hours."]}}